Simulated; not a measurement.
{"formula": "C5H7ClNO4PZn", "space_group": "P2_1/c", "property": "relaxed structure and formation energy", "method": {"name": "r²SCAN+rVV10", "program": "dft", "known_error": "On molecular and organic crystals with hydrogen in our tests, none with a Hubbard U, it put 14 formation energies 0.1 eV per atom below their measured enthalpies, and made volumes 5% too small, on average. Its competing phases and elements may have used any of our builds. Put on one zero, their energies agreed within 0.13 meV per atom in nine of ten, but about one magnetic run in fifty ended in another state."}, "notes": ["The hull is built from a list of measured and predicted phases of these elements, in the same method. Most of those were relaxed by a learned potential and then loosely by DFT, which in a few left the potential's cell as it was.", "The formation energy leaves out zero-point energy, which matters with so much hydrogen, and in our tests those of compounds rich in N–H bonds lay 0.06 to 0.19 eV per atom below their measured enthalpies.", "An organic compound can lie far above the hull and still keep, since its bonds change only over high barriers.", "The groups are judged by their atoms' distances, and leave out bonds to metals.", "A label such as H1 counts that element's sites, in the structure's order.", "Our list of phases has no other structure of this formula, so none was compared.", "The gap in r²SCAN+rVV10 is typically 20 to 30% too narrow, by our tests."], "structure": {"cell": {"a": 11.105, "b": 9.323, "c": 8.667, "beta": 107.94}, "sites": [["N", "4e", 0.233, 0.0823, 0.0188], ["H", "4e", 0.0126, 0.2524, 0.1352], ["H", "4e", 0.0256, 0.0221, 0.2895], ["H", "4e", 0.1584, 0.2145, 0.4676], ["H", "4e", 0.178, 0.6674, 0.762], ["H", "4e", 0.2919, 0.1003, 0.9476], ["H", "4e", 0.3061, 0.6214, 0.5738], ["H", "4e", 0.4396, 0.7142, 0.3463], ["Zn", "4e", 0.3638, 0.0202, 0.6529], ["C", "4e", 0.0772, 0.1675, 0.1281], ["C", "4e", 0.0846, 0.039, 0.212], ["C", "4e", 0.1548, 0.1877, 0.0327], ["C", "4e", 0.1681, 0.567, 0.6969], ["C", "4e", 0.2413, 0.5436, 0.5965], ["P", "4e", 0.4616, 0.2142, 0.4118], ["O", "4e", 0.3663, 0.1265, 0.4651], ["O", "4e", 0.4018, 0.1415, 0.8456], ["O", "4e", 0.4163, 0.7582, 0.4383], ["O", "4e", 0.489, 0.6355, 0.212], ["Cl", "4e", 0.1709, 0.5677, 0.1206]], "relaxed_in": "r²SCAN+rVV10", "before_relaxation": {"source": "a measured one from the Crystallography Open Database", "space_group": "P2_1/c", "cell": {"a": 11.285, "b": 9.284, "c": 8.888, "beta": 104.9}, "sites": [["N", "4e", 0.2339, 0.0731, 0.0228], ["H", "4e", 0.0206, 0.2275, 0.1255], ["H", "4e", 0.039, 0.0269, 0.2791], ["H", "4e", 0.1486, 0.2434, 0.4672], ["H", "4e", 0.1825, 0.6431, 0.7701], ["H", "4e", 0.2806, 0.0838, 0.9608], ["H", "4e", 0.3027, 0.6142, 0.6016], ["H", "4e", 0.4496, 0.7095, 0.3799], ["Zn", "4e", 0.3643, 0.0234, 0.6533], ["C", "4e", 0.0792, 0.1579, 0.1223], ["C", "4e", 0.0899, 0.0389, 0.2128], ["C", "4e", 0.1536, 0.1743, 0.0282], ["C", "4e", 0.174, 0.5619, 0.7069], ["C", "4e", 0.2454, 0.5442, 0.6088], ["P", "4e", 0.4624, 0.2176, 0.4095], ["O", "4e", 0.374, 0.1283, 0.4715], ["O", "4e", 0.3992, 0.1454, 0.8378], ["O", "4e", 0.4251, 0.7414, 0.4525], ["O", "4e", 0.4821, 0.6362, 0.2048], ["Cl", "4e", 0.1741, 0.5598, 0.1293]]}}, "values": {"formation_energy_eV_per_atom": -0.814, "energy_above_hull_meV_per_atom": 125, "cohesive_energy_eV_per_atom": 4.7, "band_gap_eV": 3.73, "gap_is_direct": false, "least_direct_gap_eV": 3.75, "density_g_per_cm3": 2.15, "volume_Å3_per_atom": 10.67, "magnetic_order": "none", "covalent_groups_of_non_metals_per_formula_unit": {"C5H6N": 1, "HPO4": 1}, "dimensions_of_bonding": 2, "is_polar": false, "nearest_neighbours_Å": {"H–O": 1.0, "N–H": 1.04, "H–C": 1.08, "P–O": 1.52, "Zn–O": 1.91, "Zn–Cl": 2.23}, "neighbours": {"N": "1 H at 1.04 Å and 2 C at 1.34 Å (C–N–C 123°)", "H1, H2, H3, H4 and H6": "1 C at 1.08 Å", "H5": "1 N at 1.04 Å, facing 1 O at 1.76 Å (N–H···O 174°)", "H7": "1 O at 1.00 Å, facing 1 O at 1.61 Å (O–H···O 174°)", "Zn": "3 O (1 at 1.91, 1 at 1.95 and 1 at 1.97 Å) and 1 Cl at 2.23 Å [ZnO₃Cl tetrahedron, angles 105 to 114°]", "C1, C2 and C4": "1 H at 1.08 Å and 2 C at 1.38 to 1.39 Å (C–C–C 119 to 120°)", "C3 and C5": "1 H at 1.08 Å, 1 N at 1.34 Å and 1 C at 1.38 Å (N–C–C 120°)", "P": "4 O (1 at 1.52, 2 at 1.53 and 1 at 1.58 Å)", "O1, O2 and O4": "1 P at 1.52 to 1.53 Å and 1 Zn at 1.91 to 1.97 Å (P–O–Zn 123 to 142°)", "O3": "1 H at 1.00 Å and 1 P at 1.58 Å", "Cl": "1 Zn at 2.23 Å"}, "lowest_mixture_of_other_formulas": [{"formula": "NH4Cl", "space_group": "P-43m", "share_of_atoms": 0.3, "formation_energy_eV_per_atom": -0.706, "structure_is_from": "the Materials Project"}, {"formula": "C", "share_of_atoms": 0.225}, {"formula": "Zn2P2O7", "space_group": "C2/c", "share_of_atoms": 0.183, "formation_energy_eV_per_atom": -2.228, "structure_is_from": "the Materials Project"}, {"formula": "ZnHPO4·H2O", "space_group": "P-1", "share_of_atoms": 0.167, "formation_energy_eV_per_atom": -1.717, "structure_is_from": "the Materials Project"}, {"formula": "CH4", "space_group": "I-43m", "share_of_atoms": 0.125, "formation_energy_eV_per_atom": -0.258, "structure_is_from": "the Materials Project"}], "energy_above_that_mixture_meV_per_atom": 125}, "measured": ["Measured at 298 K: a = 11.285 Å, b = 9.284 Å, c = 8.888 Å and β = 104.90° (Sun and Song, Zeitschrift für Kristallographie - New Crystal Structures 225, 721, 2010; COD 8102826). The relaxed volume is 5.1% smaller. In the measured cell, the relaxed fractional coordinates put every atom but H within 0.21 Å of its measured place, and every H within 0.30 Å. A measured place of H is often rough, above all where it was found with X-rays, which hardly see H and put it too near the atom that it is bonded to.", "Measured: volume 11.25 Å³/atom (298 K, diffraction)."], "notes_on_the_results": {"notes": ["DFT reaches this structure both by itself and after a learned potential has taken the relaxation's first steps. No distortion of lower symmetry was looked for, except any that an order of spins or orbitals brings, so the crystal may be unstable against one.", "Its volume ends 5% smaller than in the measured structure from which it began. The calculation leaves out thermal and zero-point expansion.", "Through its 3 O and 1 Cl, Zn shares corners with 3 P. Through its 4 O, P shares corners with 3 Zn. That count leaves out N and C.", "The strongest bonds, judged by their lengths, form layers and separate C₅H₆N groups, and the shortest contact between those is H–O at 1.76 Å. Between atoms other than H it is N–O at 2.79 Å.", "The formation energy is relative to N₂ molecules, H₂ molecules, hcp Zn, graphite, black P (measured enthalpies usually start from red P or else from white P, which lies higher), O₂ molecules and Cl₂ molecules.", "The relaxed crystal is itself among the listed phases, and the Materials Project or the COD lists a sample in its space group.", "No moments survive from a start with parallel spins.", "The band gap is indirect, from the zone-boundary point k = (0.5, 0.5, −0.5) to a point near k = (0.5, 0.33, 0). The least direct gap lies at a point near k = (0.5, 0.42, −0.03). Here k is in the reciprocal axes of the conventional cell."]}, "run_times": {"relaxation_and_ground_state": ["The learned potential PET-MAD, first guess at the structure, which DFT may not use (80 atoms): 57 s on 4 vCPUs (AMD EPYC).", "r²SCAN+rVV10 single point, 2 runs (80 atoms, 12 k-points, spin-polarised): 17 to 19 s each on 16 vCPUs (AMD EPYC).", "r²SCAN+rVV10 relaxation, 4 runs (80 atoms): from 17 s (12 k-points, 5 steps) to 40 s (12 k-points, 12 steps) on 16 vCPUs (AMD EPYC), summing to 1.9 min.", "r²SCAN+rVV10 single point with band energies, 3 runs (80 atoms, 12 k-points): from 33 s (bands at 46 k-points) to 42 s (bands at 61 k-points) on 16 vCPUs (AMD EPYC), summing to 1.8 min.", "Together these used 73 vCPU-minutes."]}}